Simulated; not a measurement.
{"formula": "Fr2PtF6", "space_group": "P-3m1", "property": "refractive index and optical absorption", "method": {"name": "r²SCAN by independent particles, moved to HSE06's gap, without excitons, local fields, phonons or spin–orbit coupling", "program": "dft", "known_error": "In our tests on 54 crystals with direct gaps over 1.2 eV, it missed the refractive index measured below the gap by 3% on average, while Abbe numbers were about a quarter too high, and absorption near the edge was often only half the measured."}, "notes": ["If p, d or f levels of Pt form a band edge, spin–orbit coupling mixes them, which can brighten a weak or forbidden transition, though not one that parity forbids.", "If this gap lies between the filled and the empty d levels of Pt, excitations within that shell can absorb light far below it.", "The onsets share the error of HSE06's gap. We have no test on such crystals, and in our tests on nine compounds of Pd, Pt or Ir without moments, none an oxide, fluoride or chloride, HSE06 missed the measured gap by 0.3 eV on average, either way.", "The remaining notes are on the crystal's structure and ground state.", "Nearly all the compounds of Fr from which the hull is built are copies of like elements' compounds, so a missing competing phase is likelier than usual.", "In our tests on compounds of Rh, Ir, Pd, Pt or Au with oxygen or a halogen, the gap in r²SCAN was typically 30 to 50% narrower than HSE06's, which may itself be too wide.", "With spin–orbit coupling a gap in r²SCAN is usually too narrow, so it needn't be nearer the real one than the gap without."], "caution": "Some of these results are doubtful; see the notes after them.", "structure": {"cell": {"a": 6.362, "c": 5.102}, "sites": [["Fr", "2d", "1/3", "2/3", 0.2952], ["Pt", "1a", 0, 0, 0], ["F", "6i", 0.1479, 0.8521, 0.7895]], "relaxed_in": "r²SCAN", "starting_structure": "a guess, made by putting other elements into another crystal's structure, with its cell estimated from like compounds, by learned potentials and a fit to DFT's volumes"}, "values": {"refractive_index_at_long_wavelengths": 1.63, "electronic_permittivity": 2.65, "refractive_index_at_589_nm": 1.64, "refractive_index_at_589_nm_by_polarisation": {"across c": 1.65, "along c": 1.63}, "birefringence_at_long_wavelengths": 0.018, "birefringence_at_589_nm": 0.018, "abbe_number": 58, "onset_of_direct_absorption_at_1_per_μm_eV": 5.07, "onset_above_band_gap_eV": 0.13, "onset_of_direct_absorption_at_10_per_μm_eV": 7.21, "direct_absorption_at_589_nm_per_μm": 0, "efficiency_of_an_ideal_solar_cell_0.5_μm_thick_by_direct_absorption_percent": 0.0}, "ground_state": {"method": "r²SCAN", "program": "dft", "energy_above_hull_meV_per_atom": 0, "magnetic_order": "none"}, "notes_on_the_results": {"notes": ["Every transition is moved up by 1.67 eV, which makes the least direct gap 4.97 eV, as in HSE06. The band gap in HSE06 is 4.94 eV, and without phonons nothing is absorbed between the two.", "The transition across r²SCAN's least direct gap, at M, is forbidden or nearly so: its Kane energy 2|p|²/m is under 0.01 eV. No transition at that point up to 3.0 eV higher has a mean Kane energy of 1 eV.", "The polarisations' onsets lie close together: their spread, from where one reaches 1 per μm to where all do, is 0.04 eV.", "Up to 12 eV, the mean ε₂, smoothed by 0.1 eV, has peaks of 2.7 at 7.6 eV and 9.2 at 8.7 eV.", "Spin–orbit coupling, which is left out, narrows the least direct gap by 0.24 eV, and may move the onsets by as much."]}, "run_times": {"this_property": ["HSE06 single point with band energies (9 atoms, 36 k-points, bands at 2 k-points): 19 s on 16 vCPUs (Intel Xeon).", "r²SCAN single point with independent-particle optics, 2 runs (9 atoms, 150 k-points): 20 s (1 k-point for the optics, 22 empty bands) and 5.5 min (40 empty bands, k·p interpolation between the k-points) on 4 vCPUs (Intel Xeon).", "Together these used 28 vCPU-minutes."]}}